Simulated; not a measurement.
{"formula": "Ba2Ag3Al5", "space_group": "Ibam", "property": "electric field gradients and quadrupole couplings", "method": {"name": "r²SCAN", "program": "dft", "known_error": "In our tests on 74 crystals, 83 quadrupole couplings of various elements lay typically 10% from the measured ones, and within 25% four times in five, though small ones can be far off."}, "notes": ["The gradients are for atoms at rest. Vzz is the tensor's principal value of largest size. A coupling is the size of eQVzz/h, for the isotope's tabulated quadrupole moment Q (Stone, IAEA, INDC(NDS)-0833, 2021). A site's number counts its element's sites in the structure's order."], "caution": "Some of these results are doubtful; see the notes after them.", "values": {"sites": {"Ba": {"Vzz_1e21_V_per_m2": 2.81, "asymmetry": 0.03, "isotope": "137Ba", "quadrupole_coupling_size_MHz": 16.1, "highest_NQR_line_MHz": 8.03}, "Ag1": {"Vzz_1e21_V_per_m2": 6.13, "asymmetry": 0.23}, "Ag2": {"Vzz_1e21_V_per_m2": 2.79, "asymmetry": 0.77}, "Al1": {"Vzz_1e21_V_per_m2": 0.75, "asymmetry": 1.0, "isotope": "27Al", "quadrupole_coupling_size_MHz": 2.67, "highest_NQR_line_MHz": 0.706}, "Al2": {"Vzz_1e21_V_per_m2": -1.64, "asymmetry": 0.17, "Vzz_axis": "at 58° to its shortest bond (to Ag)", "isotope": "27Al", "quadrupole_coupling_size_MHz": 5.83, "highest_NQR_line_MHz": 1.74}, "Al3": {"Vzz_1e21_V_per_m2": -0.83, "asymmetry": 0.67, "Vzz_axis": "at 37° to its shortest bond (to Al)", "isotope": "27Al", "quadrupole_coupling_size_MHz": 2.93, "highest_NQR_line_MHz": 0.818}}}, "structure": {"cell": {"a": 11.37, "b": 12.916, "c": 6.442}, "sites": [["Ba", "8j", 0.2415, 0.1253, 0], ["Ag", "4a", 0, 0, 0.25], ["Ag", "8j", 0.1358, 0.3807, 0], ["Al", "4b", 0.5, 0, 0.25], ["Al", "8g", 0, 0.266, 0.25], ["Al", "8j", 0.1184, 0.8667, 0]], "relaxed_in": "r²SCAN", "starting_structure": "a calculated one from the Alexandria database"}, "ground_state": {"method": "r²SCAN", "program": "dft", "energy_above_hull_meV_per_atom": 59, "magnetic_order": "none"}, "notes_on_the_results": {"notes": ["By Löwdin's projections, Al1's p orbital along the axis of Vzz holds 0.73 electrons, and the two across it 0.79 each on average; Al2's p orbital along the axis of Vzz holds 0.83 electrons, and the two across it 0.71 each on average; Al3's p orbital along the axis of Vzz holds 0.81 electrons, and the two across it 0.77 each on average. These counts move charge from anions to cations, so they compare only between sites with like neighbours, and to about 0.03 electron. In our tests an imbalance of under 0.2 electron followed the gradient poorly.", "At Ba, Ag1 and Ag2, a coarser mesh of k-points may change the gradient by up to a quarter, or by 0.04 × 10²¹ V/m² where it is small.", "Where the asymmetry is near 1, Vzz's sign and axis say little."]}, "run_times": {"this_property": ["r²SCAN single point with electric field gradients, 2 runs (20 atoms): 10 s (256 k-points) and 24 s (500 k-points) on 16 vCPUs (AMD EPYC).", "r²SCAN single point (20 atoms, 256 k-points): 24 s on 16 vCPUs (AMD EPYC).", "Together these used 15 vCPU-minutes."]}}